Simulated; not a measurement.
{"series": "Reduction of Cu(II) with n × ethanolamine, at a net charge of +2, to Cu(I), with no proton", "what_changes": "the number of ligands, n", "about": "These values are gathered from the members' own records, and the series may have further members that aren't given here. A pair of members is compared in the methods that have both. The methods disagree on it if two put it in opposite orders, each by more than any stated margin, and it's otherwise too close to tell if one is within that margin. Signs are counted likewise. A percentage is null where the mean size is within the margin. Agreement between methods doesn't show that they're right.", "quantities": [{"quantity": "standard potential against the hydrogen electrode, in V, with 12 outer waters", "methods_and_checks": ["Single points in def2-TZVPD and SMD water, with any CCSD(T) in a local approximation (DLPNO) and near its basis limit, on B3LYP-D4's structures and vibrations of the lowest forms that a learned potential proposed, at 25 °C. Any CCSD(T) has ωB97M-V's outer waters. All methods share their arrangements, which scatter by about 6 kJ/mol a solute, so small differences between members may be chance. Against 76 potentials that were measured, or follow from measured constants, ωB97M-V's values with 12 outer waters were 0.20 V off on average (34% of their mean size), with a mean error of +0.12. The other methods' average misses were: PBE0-D3(BJ) 0.19, r²SCAN-D4 0.31, CCSD(T) 0.08 (on 12). Between like-charged cases that differ only in the ion or the ligand, the 104 changes were off by 35% of their measured mean size, and 96% of the 83 of 0.2 V or more had the right sign. Within one oxidation state, the 46 changes were off by 14% of their measured mean size, and 100% of the 35 of 0.2 V or more had the right sign. The check of ωB97M-V, whose marks were 0.3 V, 50% and 85%, was passed."], "members": [{"member": "n = 1", "note": "[Cu(C₂H₇NO)(H₂O)₄]²⁺ + e⁻ ⇌ [Cu(C₂H₇NO)(H₂O)]⁺ + 3 H₂O.", "ωB97M-V": -0.02, "PBE0-D3(BJ)": 0.1, "r²SCAN-D4": -0.14}, {"member": "n = 2", "note": "[Cu(C₂H₇NO)₂(H₂O)₂]²⁺ + e⁻ ⇌ [Cu(C₂H₇NO)₂]⁺ + 2 H₂O.", "ωB97M-V": -0.06, "PBE0-D3(BJ)": 0.06, "r²SCAN-D4": -0.16}], "agreement": {"margin": 0.05, "all methods": {"on_each_member's_sign": {"agree": 0, "disagree": 2}, "on_each_pair's_order": {"agree": 0, "disagree": 0, "too_close_to_tell": 1}}, "PBE0-D3(BJ) against ωB97M-V": {"on_each_member's_sign": {"agree": 0, "disagree": 1, "too_close_to_tell": 1}, "on_each_pair's_order": {"agree": 0, "disagree": 0, "too_close_to_tell": 1}, "mean_difference": 0.12, "mean_absolute_difference_as_percent_of_the_mean_size": null, "mean_absolute_difference_in_changes_between_members_as_percent_of_their_mean_size": null}, "r²SCAN-D4 against ωB97M-V": {"on_each_member's_sign": {"agree": 1, "disagree": 0, "too_close_to_tell": 1}, "on_each_pair's_order": {"agree": 0, "disagree": 0, "too_close_to_tell": 1}, "mean_difference": -0.11, "mean_absolute_difference_as_percent_of_the_mean_size": null, "mean_absolute_difference_in_changes_between_members_as_percent_of_their_mean_size": null}}}, {"quantity": "standard potential against the hydrogen electrode, in V, with no outer waters", "methods_and_checks": ["Single points in def2-TZVPD and SMD water, with any CCSD(T) in a local approximation (DLPNO) and near its basis limit, on B3LYP-D4's structures and vibrations of the lowest forms that a learned potential proposed, at 25 °C. Each species' form was chosen by ωB97M-V, allowing for outer waters, and so needn't be its lowest without them, or in another method. Against 76 potentials that were measured, or follow from measured constants, ωB97M-V's values with no outer waters were 0.47 V off on average (83% of their mean size), with a mean error of +0.43. The other methods' average misses were: PBE0-D3(BJ) 0.36, r²SCAN-D4 0.27, LC-ωPBE-D3(BJ) 0.44, CCSD(T) 0.29 (on 12). Between like-charged cases that differ only in the ion or the ligand, the 104 changes were off by 29% of their measured mean size, and 99% of the 83 of 0.2 V or more had the right sign. Within one oxidation state, the 46 changes were off by 18% of their measured mean size, and 100% of the 35 of 0.2 V or more had the right sign. The check of ωB97M-V, whose marks were 0.3 V, 50% and 85%, was missed."], "members": [{"member": "n = 1", "note": "[Cu(C₂H₇NO)(H₂O)₄]²⁺ + e⁻ ⇌ [Cu(C₂H₇NO)(H₂O)₂]⁺ + 2 H₂O.", "ωB97M-V": 0.51, "PBE0-D3(BJ)": 0.36, "r²SCAN-D4": 0.15, "LC-ωPBE-D3(BJ)": 0.55}, {"member": "n = 2", "note": "[Cu(C₂H₇NO)₂(H₂O)₂]²⁺ + e⁻ ⇌ [Cu(C₂H₇NO)₂]⁺ + 2 H₂O.", "ωB97M-V": 0.5, "PBE0-D3(BJ)": 0.35, "r²SCAN-D4": 0.15, "LC-ωPBE-D3(BJ)": 0.53}], "agreement": {"margin": 0.05, "all methods": {"on_each_member's_sign": {"agree": 2, "disagree": 0}, "on_each_pair's_order": {"agree": 0, "disagree": 0, "too_close_to_tell": 1}}, "PBE0-D3(BJ) against ωB97M-V": {"on_each_member's_sign": {"agree": 2, "disagree": 0}, "on_each_pair's_order": {"agree": 0, "disagree": 0, "too_close_to_tell": 1}, "mean_difference": -0.15, "mean_absolute_difference_as_percent_of_the_mean_size": 29.7, "mean_absolute_difference_in_changes_between_members_as_percent_of_their_mean_size": null}, "r²SCAN-D4 against ωB97M-V": {"on_each_member's_sign": {"agree": 2, "disagree": 0}, "on_each_pair's_order": {"agree": 0, "disagree": 0, "too_close_to_tell": 1}, "mean_difference": -0.355, "mean_absolute_difference_as_percent_of_the_mean_size": 70.3, "mean_absolute_difference_in_changes_between_members_as_percent_of_their_mean_size": null}, "LC-ωPBE-D3(BJ) against ωB97M-V": {"on_each_member's_sign": {"agree": 2, "disagree": 0}, "on_each_pair's_order": {"agree": 0, "disagree": 0, "too_close_to_tell": 1}, "mean_difference": 0.035, "mean_absolute_difference_as_percent_of_the_mean_size": 6.9, "mean_absolute_difference_in_changes_between_members_as_percent_of_their_mean_size": null}}}]}